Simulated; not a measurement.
{"formula": "W2RhB2", "space_group": "Immm", "property": "relaxed structure and formation energy", "method": {"name": "r²SCAN", "program": "our DFT code", "known_error": "On alloys and other crystals with few anions or none in our tests, it missed measured formation enthalpies by 0.05 eV per atom and volumes by 1.5% on average. Its competing phases and elements may have used any of our builds. Put on one zero, their energies agreed within 0.13 meV per atom in nine of ten, but about one magnetic run in fifty ended in another state."}, "notes": ["A learned potential took the relaxation's first steps, and DFT finished it. No distortion of lower symmetry was looked for, except any that an order of spins or orbitals brings, so the crystal may be unstable against one.", "The values with spin–orbit coupling rest on a further run, with no atom moved. All the others leave it out. In our tests on six compounds, our DFT code and VASP differed by 0.01 eV per atom on average in the coupling's effect on the formation energy.", "The hull is built from a list of measured and predicted phases of these elements, in the same method. Most of those were relaxed by a learned potential and then loosely by DFT, which in a few left the potential's cell as it was.", "In our tests the cohesive energies of 22 transition metals missed by 0.4 eV per atom on average, and a compound carries its elements' errors in proportion.", "The states at the Fermi level are averaged over about 0.1 eV.", "The formation energy is relative to bcc W, fcc Rh and α-rhombohedral B.", "Our list of phases has no other structure of this formula, so none was compared."], "values": {"formation_energy_eV_per_atom": -0.355, "energy_above_hull_meV_per_atom": 10, "cohesive_energy_eV_per_atom": 7.11, "band_gap_eV": 0.0, "states_at_fermi_level_per_eV_per_atom": 0.33, "unenhanced_sommerfeld_coefficient_mJ_per_K2_per_mol_of_atoms": 0.78, "density_g_per_cm3": 14.69, "volume_Å3_per_atom": 11.13, "magnetic_order": "none", "formation_energy_with_spin_orbit_eV_per_atom": -0.337, "band_gap_with_spin_orbit_eV": 0.0, "states_at_fermi_level_with_spin_orbit_per_eV_per_atom": 0.35, "dimensions_of_bonding": 3, "is_polar": false, "nearest_neighbours_Å": {"B–B": 1.79, "Rh–B": 2.18, "W–B": 2.33}, "neighbours": {"W": "6 B (4 at 2.33 and 2 at 2.67 Å), 4 Rh (2 at 2.75 and 2 at 2.76 Å) and 7 W (1 at 2.85, 4 at 2.97 and 2 at 3.21 Å)", "Rh": "4 B at 2.18 Å and 8 W (4 at 2.75 and 4 at 2.76 Å)", "B": "1 B at 1.79 Å, 2 Rh at 2.18 Å and 6 W (4 at 2.33 and 2 at 2.67 Å)"}, "shortest_distances_of_other_pairs_Å": {"Rh–Rh": 3.21}, "lowest_mixture_of_other_formulas": [{"formula": "WB", "space_group": "I4_1/amd", "share_of_atoms": 0.7, "formation_energy_eV_per_atom": -0.379, "structure_is_from": "the Materials Project"}, {"formula": "WRh3", "space_group": "P6_3/mmc", "share_of_atoms": 0.2, "formation_energy_eV_per_atom": -0.28, "structure_is_from": "the Materials Project"}, {"formula": "RhB", "space_group": "P6_3/mmc", "share_of_atoms": 0.1, "formation_energy_eV_per_atom": -0.435, "structure_is_from": "the Materials Project"}], "energy_above_that_mixture_meV_per_atom": 10}, "structure": {"cell": {"a": 3.215, "b": 4.737, "c": 7.307}, "sites": [["W", "4i", 0, 0, 0.3052], ["Rh", "2b", 0, 0.5, 0.5], ["B", "4g", 0, 0.3115, 0]], "relaxed_in": "r²SCAN", "before_relaxation": {"source": "a calculated one from the Alexandria database", "space_group": "Immm", "cell": {"a": 3.228, "b": 4.771, "c": 7.385}, "sites": [["W", "4i", 0, 0, 0.3055], ["Rh", "2b", 0, 0.5, 0.5], ["B", "4g", 0, 0.313, 0]]}}, "notes_on_the_results": {"notes": ["The relaxed crystal is itself among the listed phases, one built by analogy with a form of W₂CoB₂.", "No lower state came from starting with parallel or opposed spins."]}, "run_times": {"relaxation_and_ground_state": ["The learned potential PET-MAD, first guess at the structure, which DFT may not use (5 atoms): 9 s on 4 vCPUs (AMD EPYC).", "Our DFT code, r²SCAN single point, 7 runs: from 5 s (5 atoms, 147 k-points, spin-polarised) to 11 s (10 atoms, 288 k-points, spin-polarised, light settings) on 4 vCPUs (AMD EPYC), summing to 59 s.", "Our DFT code, r²SCAN single point, 3 runs (10 atoms, 288 k-points, spin-polarised, light settings): 5 to 10 s each on 16 vCPUs (AMD EPYC), summing to 21 s.", "Our DFT code, r²SCAN relaxation (5 atoms, 675 k-points, 7 steps): 14 s on 4 vCPUs (AMD EPYC).", "Our DFT code, r²SCAN relaxation (5 atoms, 1,600 k-points, 4 steps): 8 s on 16 vCPUs (AMD EPYC).", "Our DFT code, r²SCAN single point with band energies (5 atoms, 864 k-points, bands at 555 k-points): 13 s on 4 vCPUs (AMD EPYC).", "Our DFT code, r²SCAN single point with density of states (5 atoms, 360 k-points, 2,880-point k-mesh for the density of states): 13 s on 4 vCPUs (AMD EPYC).", "Our DFT code, r²SCAN+SOC single point with density of states (5 atoms, 360 k-points, 2,880-point k-mesh for the density of states): 14 s on 16 vCPUs (AMD EPYC).", "Together these used 19 vCPU-minutes."]}}